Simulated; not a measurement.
{"formula": "Fe3B7O14", "space_group": "Cc", "property": "band gap and magnetic moments under pressure", "method": {"name": "r²SCAN+U (U = 2.5 eV on Fe), from cells of slightly less and more volume with the shape and atoms relaxed, at 0 K", "program": "dft", "known_error": "In our tests of r²SCAN on nine mostly stiff crystals without moments, the gap's dE/d ln V was on average 1.0 eV from the measured one and its dE/dP 7 meV per GPa, though a soft crystal's error per GPa can be many times that, and those tests say nothing of a magnet's slopes."}, "notes": ["The remaining notes are on the crystal's structure and ground state.", "In our tests on oxides, the gap in r²SCAN with a U missed measured ones by 0.5 eV on average, and was about as often too wide as too narrow.", "r²SCAN+U can choose the wrong magnetic order, or give one to a crystal that really has none.", "With a U, an order of the d orbitals can distort a crystal far more than it really does."], "values": {"gap_slope_with_pressure_meV_per_GPa": -8.9, "gap_slope_with_log_volume_eV": 1.25, "least_direct_gap_slope_with_log_volume_eV": 1.71, "log_moment_slope_with_log_volume": 0.04, "hydrostatic_bulk_modulus_GPa": 141}, "structure": {"cell": {"a": 14.727, "b": 8.488, "c": 8.597, "beta": 125.33}, "sites": [["Fe", "4a", 0, 0.0562, 0], ["Fe", "4a", 0.0004, 0.4402, 0.0105], ["Fe", "4a", 0.3102, 0.2516, 0.5114], ["B", "4a", 0.0102, 0.2532, 0.7166], ["B", "4a", 0.1507, 0.2486, 0.6515], ["B", "4a", 0.185, 0.2518, 0.0563], ["B", "4a", 0.2545, 0.0016, 0.7184], ["B", "4a", 0.2553, 0.492, 0.7172], ["B", "4a", 0.3361, 0.0962, 0.0549], ["B", "4a", 0.3364, 0.4026, 0.0518], ["O", "4a", 0.0714, 0.3323, 0.6506], ["O", "4a", 0.082, 0.1743, 0.9032], ["O", "4a", 0.1457, 0.0865, 0.6447], ["O", "4a", 0.1627, 0.4115, 0.0766], ["O", "4a", 0.2317, 0.163, 0.2306], ["O", "4a", 0.2315, 0.3256, 0.6499], ["O", "4a", 0.2696, 0.251, 0.0059], ["O", "4a", 0.2746, 0.485, 0.4016], ["O", "4a", 0.2794, 0.0273, 0.58], ["O", "4a", 0.3472, 0.0566, 0.9037], ["O", "4a", 0.359, 0.4662, 0.2321], ["O", "4a", 0.4407, 0.3707, 0.0769], ["O", "4a", 0.445, 0.1271, 0.23], ["O", "4a", 0.4658, 0.2666, 0.5798]], "relaxed_in": "r²SCAN+U (U = 2.5 eV on Fe)", "starting_structure": "a guess, made by putting other elements into another crystal's structure, and relaxing or resizing it with learned potentials"}, "ground_state": {"method": "r²SCAN+U", "program": "dft", "energy_above_hull_meV_per_atom": 0, "band_gap_eV": 1.11, "magnetic_order": "ferrimagnetic"}, "notes_on_the_results": {"notes": ["With 2% less and more volume (steps of 0.02 in ln V), and the shape and atoms relaxed, in the same magnetic order, the pressure changes by +2.90 and −2.73 GPa, which is a bulk modulus of 141 GPa. Each 1% of volume changes a by 0.26%, b by 0.25% and c by 0.42%, and the angles too.", "The r²SCAN+U gap changes by −24 meV when squeezed and by +26 meV when stretched, so dE/d ln V is 1.25 eV and dE/dP is −8.9 meV per GPa.", "The least direct gap changes by −35 meV when squeezed and by +33 meV when stretched, so its dE/d ln V is 1.71 eV and its dE/dP is −12.2 meV per GPa.", "The integral of the spin density's size, which is 0.53 μB per atom, changes by −0.07% when squeezed and by +0.07% when stretched, so d ln m/d ln V is 0.04. The net moment doesn't change.", "The remaining notes are on the crystal's structure and ground state.", "The crystal's relaxation began in space group R3c with 48 atoms in the primitive cell, and didn't keep that symmetry.", "Against the structure on which the magnetic orders were first compared, the lowest one's relaxation shifts atoms by up to 0.16 Å."]}, "run_times": {"this_property": ["r²SCAN+U relaxation in a fixed cell, 7 runs (48 atoms, 108 k-points, spin-polarised): from 4.5 min (5 steps) to 8.9 min (7 steps) on 16 vCPUs (AMD EPYC), summing to 43 min.", "r²SCAN+U single point with band energies, 3 runs (48 atoms, 108 k-points, bands at 33 k-points, spin-polarised): 96 s to 2.2 min each on 16 vCPUs (AMD EPYC), summing to 5.7 min.", "Together these used 13 vCPU-hours."]}}